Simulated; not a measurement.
{"step": "AlH(CH3)2Br* → AlH(CH3)2* + Br*", "face": "Al₃Ti(110)", "about": "Part of a network of reactions for the thermal atomic layer deposition of Al3Ti on itself. The slab was cut from the crystal at rev-vdW-DF2's lattice (a = 3.833, c = 8.610 Å), and is 8.1 Å thick, with its lowest 57% of atoms held and Al outermost. In rev-vdW-DF2 it had the lowest surface energy of 23 endings of 9 low-index faces that aren't polar, each in its smallest cell, at chemical potentials midway between those of the film's equilibria with its two neighbouring solids. In rev-vdW-DF2's tests of this slab with Cl, CO and an adatom, a finer k-mesh than the energies' moved an energy of adsorption by up to 0.03 eV (1.9%), a wider cell (where the site was the same) by 0.007 eV (0.5%), and more held layers by 0.07 eV (4.5%), where the percentages are of those energies' mean size.", "method": "Plane-wave PAW DFT in our DFT code. rev-vdW-DF2 made the structures and vibrations, from starts that learned potentials proposed, and r²SCAN+rVV10, optB88-vdW and RPBE are single points on those structures. optB88-vdW is close kin to rev-vdW-DF2, so their agreement shows little, and RPBE has no dispersion, so it binds large fragments too weakly. A star marks what is adsorbed. Each fragment is alone in its cell on a clean face, where a film that grows is crowded and rough. Energies are electronic, with no zero-point energy unless they say so. The slab is Al66Ti18, with its lowest 48 atoms held, in a cell of 1.40 nm² by 27.5 Å, with a dipole correction. Its k-mesh is 2×2 shifted for structures and 3×3 shifted for energies, which are extrapolated from a Gaussian smearing of 0.2 eV. Each energy had a search for lower electronic states. rev-vdW-DF2's also tested for a magnet, and the other methods have spin only where it found one. Wavenumbers are with the slab held still, so by the reduced mass the stretch of a bond to one of its atoms is too low, by up to about half where that atom is much the lighter. Reactants and products are each at their lowest found, and apart, from runs that aren't among those timed here. For a metal complex that any cycle doses, a whole silane, H2, O2, O3 and N2O, that is only among the forms in which it lands from the gas. Atoms count as bonded within 1.22 times the sum of their covalent radii plus 0.1 Å, and hollows of different stacking aren't told apart.", "search": "The learned potential PET-MAD began 18 scans and 40 guesses with the bonds half made, and refined the lowest, which it also tried at 24 other places. Another learned potential climbed from 32 copies of the lowest tops. DFT tried 3 of the lowest paths, and a lower one may exist. Moves between sites and conformers are taken to be faster than the step. One calculator jumped between all these structures, which is the likely cause of any warning on its trajectory's energy.", "known_errors": ["Against 15 barriers of small molecules on Ru, Rh, Ir and NiAl, derived from measurements (three are those of functionals that match molecular beams, one of them RPBE), the mean absolute error was 0.41 eV (46% of the mean size) in rev-vdW-DF2, 0.50 (55%) in r²SCAN+rVV10, 0.35 (39%) in optB88-vdW and 0.16 (18%) in RPBE. On average rev-vdW-DF2 put the 7 from the gas 0.56 eV (77%) too low, the 5 splittings on the surface 0.29 eV (31%) too low and the 3 recombinations 0.28 eV (22%) too high. In rev-vdW-DF2, 29 differences between them of over 0.2 eV (0.87 on average) were 58% off, and 86% had the right sign. So rev-vdW-DF2 missed our pass mark (0.2 eV and 25%, with differences under 50% off and 85% right in sign). RPBE met it. Trends between faces are barely tested. No measured case had a halogen, a precursor or a large ligand, or was on Mo or a silicide.", "In all 26 whole reactions that were checked against tabulated enthalpies (of metal halides, carbonyls and RuO₄), all four methods put the way from the gaseous precursor to the film too far uphill, by a mean 1.6 to 1.9 eV a molecule (47% to 57% of the mean size). Their spread doesn't show this error, and how it's shared among the steps is unknown.", "A random 162 steps were searched again on PET-MAD alone, about three times as hard and from another seed. In rev-vdW-DF2 its top was over 0.1 eV lower (about 14% of a typical barrier) in 24, and that much higher in 11. Only 10 of the lower ones were converged saddles that lead to the products, and those were at most 0.5 eV lower.", "As a test of the program alone, VASP made r²SCAN+rVV10 single points on the same structures for 1099 steps of smaller fragments without spin. Its barriers differed from our DFT code's by a mean 0.004 eV (0.6% of their mean size), and by at most 0.03."], "outcome": "The top is a saddle that was converged on DFT's forces, with a negative curvature along its mode. DFT relaxations from its two sides gave the structures before and after it. Those could stop at 0.05 eV/Å, so either may be a shelf and no true minimum.", "top_above_the_reactants_eV": {"rev-vdW-DF2": 0.18, "r²SCAN+rVV10": 0.2, "optB88-vdW": 0.22, "RPBE": 0.16, "range": "0.06 eV, 32% of their mean size (0.04 eV without RPBE)"}, "reaction_energy_eV": {"rev-vdW-DF2": 0.05, "r²SCAN+rVV10": 0.05, "optB88-vdW": 0.05, "RPBE": -0.13, "range": "0.18 eV, of values near zero (0.00 eV without RPBE)", "signs": "differ, but only by RPBE's"}, "rates": {"about": "By transition-state theory, at kT/h over the highest in free energy of the top and the two sides, with no tunnelling, diffusion or count of equivalent paths. Where two fragments meet, a constant is per site, and is to be multiplied by both coverages. The adsorbate's atoms vibrate harmonically on a rigid slab, with imaginary modes and those under 50 cm⁻¹ raised to that, which understates the entropy of what is loosely bound.", "°C": [200, 300, 400], "forward": {"rev-vdW-DF2_zero_point_change_to_the_top_eV": -0.03, "rev-vdW-DF2_prefactor_over_the_top_at_300_°C_per_s": "7.4e+12", "log10_rate_constant_per_s": {"rev-vdW-DF2": [11.2, 11.5, 11.7], "r²SCAN+rVV10": [11.0, 11.3, 11.6], "optB88-vdW": [10.8, 11.2, 11.4], "RPBE": [11.4, 11.7, 11.9], "range": [0.6, 0.5, 0.5], "range_without_RPBE": [0.4, 0.3, 0.3]}}, "backward": {"rev-vdW-DF2_zero_point_change_to_the_top_eV": -0.03, "rev-vdW-DF2_prefactor_over_the_top_at_300_°C_per_s": "2.6e+12", "log10_rate_constant_per_s": {"rev-vdW-DF2": [11.4, 11.6, 11.7], "r²SCAN+rVV10": [11.1, 11.4, 11.6], "optB88-vdW": [10.9, 11.2, 11.4], "RPBE": [9.6, 10.1, 10.5], "range": [1.8, 1.5, 1.2], "range_without_RPBE": [0.5, 0.4, 0.3]}}}, "in_rev-vdW-DF2": {"apart": {"AlH(CH3)2Br*": "Al to 2 Al and 1 Ti; Br to 1 Al; C to 1 Al; H to 1 Al and 1 Ti", "AlH(CH3)2*": "Al to 2 Al and 1 Ti; C to 1 Al; H to 1 Al", "Br*": "Br to 2 Al"}, "along_the_path": {"before": {"eV_against_the_top_on_the_structures_mesh": -0.11, "parting_Al1–Br2_Å": 2.56, "bonded": "Al to 2 Al and 1 Ti; Br to 1 Al; C to 1 Al; H to 1 Al and 1 Ti"}, "top": {"eV_against_the_top_on_the_structures_mesh": 0.0, "parting_Al1–Br2_Å": 3.32, "bonded": "Al to 2 Al and 1 Ti; Br to 1 Al; C to 1 Al; H to 1 Ti"}, "after": {"eV_against_the_top_on_the_structures_mesh": -0.09, "parting_Al1–Br2_Å": 4.17, "bonded": "Al to 3 Al and 1 Ti; Br to 2 Al; C to 1 Al; H to 1 Ti"}}, "at_the_top": {"bonds_to_the_slab_Å": {"Al1–Al(s)": [2.61, 2.93], "Al1–Ti(s)": [2.7], "Br2–Al(s)": [2.44], "C7–Al(s)": [2.21], "H11–Ti(s)": [1.84]}, "own_bonds_Å": {"Al1–C3": 1.97, "Al1–C7": 2.18, "Al1–H11": 1.83}, "bader_charge_e": -1.44, "bader_charges_e": {"Al1": 1.66, "Br2": -0.76, "C3": -0.72, "C7": -0.92}, "work_function_eV": {"clean": 4.3, "with_it": 4.37}, "d_band_centre_of_the_bonded_atoms_when_clean_eV": 1.23, "largest_move_of_a_slab_atom_Å": 0.19, "wavenumbers_cm-1": "72i 32 45 79 81 114 143 156 169 184 243 278 299 385 544 608 617 637 674 838 1176 1197 1376 1376 1378 1392 1401 2900 2921 2956 2995 2999 3001", "structure_Å": "Al1 0.00 0.00 1.44; Br2 2.64 -1.75 2.44; C3 -0.01 1.10 3.07; H4 0.49 0.57 3.89; H5 0.49 2.07 2.94; H6 -1.05 1.31 3.40; C7 -0.87 -1.81 2.29; H8 -1.84 -1.43 2.67; H9 -0.11 -1.70 3.08; H10 -0.99 -2.91 2.21; H11 1.54 0.17 0.46; Ti(s) 0.69 0.18 -1.17; Al(s) -0.75 -2.11 0.11; Al(s) -0.71 2.42 -0.05; Al(s) 2.06 -2.05 0.08"}}, "run_times": ["a search for a fragment's poses with the learned potential PET-MAD (95 atoms): 471 s on 16 vCPUs (AMD EPYC).", "a search for a step's saddles with the learned potential PET-MAD (95 atoms): 930 s on 16 vCPUs (AMD EPYC).", "rev-vdW-DF2 search for a saddle and its ends in our DFT code, with the learned potential PET-MAD choosing the steps, 2 runs (95 atoms): 383 to 825 s each on 16 vCPUs (AMD EPYC).", "rev-vdW-DF2 relaxation of a slab in our DFT code (84 atoms): 22 s on 16 vCPUs (AMD EPYC).", "rev-vdW-DF2 single point on a slab in our DFT code, with a search for lower electronic states, 3 runs (84 to 95 atoms): 15 to 262 s each on 16 vCPUs (AMD EPYC).", "r²SCAN+rVV10 single point on a slab in our DFT code, with a search for lower electronic states, 2 runs (84 to 95 atoms): 85 to 207 s each on 16 vCPUs (AMD EPYC, Intel Xeon).", "optB88-vdW single point on a slab in our DFT code, with a search for lower electronic states, 2 runs (84 to 95 atoms): 29 to 51 s each on 16 vCPUs (AMD EPYC).", "RPBE single point on a slab in our DFT code, with a search for lower electronic states, 2 runs (84 to 95 atoms): 21 to 57 s each on 16 vCPUs (AMD EPYC).", "searches for saddles and their ends with a learned potential, and not DFT (95 atoms): 10 s on one shared H100.", "rev-vdW-DF2 force constants of an adsorbate by finite differences in our DFT code, 2 runs (95 atoms): 403 to 1,428 s each on 16 vCPUs (AMD EPYC, Intel Xeon)."]}